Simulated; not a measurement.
{"formula": "Ca3Pt", "space_group": "Pnma", "property": "electric field gradients and quadrupole couplings", "method": {"name": "r²SCAN", "program": "dft", "known_error": "These runs use's own PAW data, which differ from the ground state's."}, "notes": ["The gradients are for atoms at rest. Vzz is the tensor's principal value of largest size. A coupling is the size of eQVzz/h, for the isotope's tabulated quadrupole moment Q (Stone, IAEA, INDC(NDS)-0833, 2021). A site's number counts its element's sites in the structure's order.", "Spin–orbit coupling is left out, which can move the gradients at and beside Pt. In our tests it moved some heavy elements' by next to nothing, and Bi's in Bi₂Se₃ by over half.", "We haven't compared a gradient at Pt with measurement, so the known error doesn't cover it."], "caution": "Some of these results are doubtful; see the notes after them.", "structure": {"cell": {"a": 7.723, "b": 9.502, "c": 6.616}, "sites": [["Ca", "4c", 0.0421, 0.25, 0.1448], ["Ca", "8d", 0.1673, 0.0666, 0.6639], ["Pt", "4c", 0.3745, 0.25, 0.9567]], "relaxed_in": "r²SCAN", "starting_structure": "a calculated one from the Alexandria database"}, "values": {"sites": {"Ca1": {"Vzz_1e21_V_per_m2": -3.46, "asymmetry": 0.44, "isotope": "43Ca", "quadrupole_coupling_size_MHz": 3.41, "highest_NQR_line_MHz": 0.716}, "Ca2": {"Vzz_1e21_V_per_m2": 2.33, "asymmetry": 0.46, "isotope": "43Ca", "quadrupole_coupling_size_MHz": 2.3, "highest_NQR_line_MHz": 0.482}, "Pt": {"Vzz_1e21_V_per_m2": 12.6, "asymmetry": 0.28, "Vzz_axis": "at 21° to its shortest bond (to Ca)"}}}, "ground_state": {"method": "r²SCAN", "program": "dft", "energy_above_hull_meV_per_atom": 5, "magnetic_order": null}, "notes_on_the_results": {"notes": ["By Löwdin's projections in the DFT code, Pt's d orbitals hold 9.22 electrons, and dxy + dx²−y² − (dxz + dyz)/2 − dz² is +0.01, with z along the axis of Vzz. These counts move charge from anions to cations, so they compare only between sites with like neighbours, and to about 0.03 electron. A positive imbalance makes Vzz more positive, but uneven p orbitals, which aren't counted, often outweigh it.", "The gradient at Pt is what is left of large parts that cancel.", "At Ca1 and Ca2, a coarser mesh of k-points may change the gradient by up to a quarter, or by 0.04 × 10²¹ V/m² where it is small."]}, "run_times": {"this_property": ["r²SCAN single point with electric field gradients (16 atoms, 420 k-points): 1.7 min on 4 vCPUs (Intel Xeon).", "r²SCAN single point with electric field gradients on a coarser k-mesh as a check (16 atoms, 200 k-points): 2.0 min on 4 vCPUs (Intel Xeon).", "r²SCAN single point (16 atoms, 200 k-points): 29 s on 16 vCPUs (Intel Xeon).", "Together these used 23 vCPU-minutes."]}}